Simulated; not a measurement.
{"formula": "C7H14ClN10O6Sm", "space_group": "P-1", "property": "Bader charges", "method": {"name": "r²SCAN+rVV10, with Bader's analysis of the density", "program": "our DFT code", "known_error": "In our tests on ten compounds of lanthanides with 4f in the core, our DFT code's charge on the lanthanide was 0.03 to 0.08 e higher than VASP's, and no other element's differed by more."}, "notes": ["Sites are numbered by element in the order of the structure's list, and are given only where an element's atoms differ by 0.05 e or more.", "A Bader charge is not an oxidation state: in a salt it's usually smaller, and in an alloy it also counts how the atoms share the space.", "Our own script averages the atoms' charges, and gives any maximum of the density on a bond between two like atoms of a non-metal or metalloid to those atoms.", "The remaining notes are on the crystal's structure and ground state.", "Sm is calculated as trivalent, with its 4f electrons held in the core, so their moment and levels are left out. Its PAW file is pslibrary's, regenerated with an added f projector that was set by agreement with VASP.", "Sm's empty 4f level may really lie below the conduction band, and narrow the gap.", "The gap in r²SCAN+rVV10 is usually too narrow, unless a real 4f level lies inside it."], "structure": {"cell": {"a": 8.777, "b": 9.827, "c": 9.984, "alpha": 65.16, "beta": 85.29, "gamma": 71.36}, "sites": [["Sm", "2i", 0.1095, 0.1759, 0.0605], ["C", "2i", 0.0866, 0.548, 0.7975], ["C", "2i", 0.1238, 0.0405, 0.7784], ["C", "2i", 0.1744, 0.6359, 0.6682], ["C", "2i", 0.2413, 0.102, 0.6672], ["C", "2i", 0.3009, 0.5893, 0.0327], ["C", "2i", 0.3293, 0.4419, 0.5627], ["C", "2i", 0.3705, 0.912, 0.5499], ["O", "2i", -0.009, 0.6284, 0.8571], ["O", "2i", 0.0725, 0.9379, 0.7722], ["O", "2i", 0.0869, 0.0994, 0.871], ["O", "2i", 0.1212, 0.4022, 0.837], ["O", "2i", 0.1626, 0.691, 0.0686], ["O", "2i", 0.2694, 0.8989, 0.1341], ["N", "2i", 0.1183, 0.6369, 0.4332], ["N", "2i", 0.1852, 0.1342, 0.4193], ["N", "2i", 0.1825, 0.5523, 0.362], ["N", "2i", 0.21, 0.5701, 0.5605], ["N", "2i", 0.2357, 0.054, 0.3419], ["N", "2i", 0.2687, 0.0473, 0.5516], ["N", "2i", 0.3126, 0.4303, 0.4367], ["N", "2i", 0.3511, 0.915, 0.4173], ["N", "2i", 0.4467, 0.3493, 0.6699], ["N", "2i", 0.4692, 0.794, 0.6635], ["H", "2i", 0.1031, 0.7595, 0.6126], ["H", "2i", 0.1503, 0.6346, 0.1772], ["H", "2i", 0.1918, 0.2301, 0.6152], ["H", "2i", 0.217, 0.8375, 0.1092], ["H", "2i", 0.2883, 0.6289, 0.7122], ["H", "2i", 0.2772, 0.4833, 0.0417], ["H", "2i", 0.3561, 0.0694, 0.7261], ["H", "2i", 0.3282, 0.6556, 0.9201], ["H", "2i", 0.3678, 0.8917, 0.0803], ["H", "2i", 0.4041, 0.556, 0.1072], ["H", "2i", 0.4166, 0.3292, 0.7754], ["H", "2i", 0.4435, 0.2881, 0.3629], ["H", "2i", 0.4976, 0.8161, 0.7475], ["H", "2i", 0.473, 0.7451, 0.3435], ["Cl", "2i", 0.4301, 0.1756, 0.0434]], "relaxed_in": "r²SCAN+rVV10", "starting_structure": "a measured one from the Crystallography Open Database"}, "values": {"mean_charges_e": {"Sm": 2.33, "C": 1.14, "O": -1.27, "N": -0.63, "H": 0.32, "Cl": -0.76}, "charges_of_unlike_sites_e": {"C1": 1.79, "C2": 1.78, "C3": 0.34, "C4": 0.34, "C5": 0.44, "C6": 1.63, "C7": 1.62, "O1": -1.3, "O2": -1.28, "O3": -1.31, "O4": -1.29, "O5": -1.21, "O6": -1.24, "N1": -0.07, "N2": -0.07, "N3": -0.14, "N4": -0.88, "N5": -0.17, "N6": -0.89, "N7": -0.73, "N8": -0.72, "N9": -1.29, "N10": -1.32, "H1": 0.13, "H2": 0.64, "H3": 0.13, "H4": 0.63, "H5": 0.09, "H6": 0.05, "H7": 0.11, "H8": 0.05, "H9": 0.61, "H10": 0.03, "H11": 0.47, "H12": 0.51, "H13": 0.47, "H14": 0.5}, "mean_basin_volumes_Å3": {"Sm": 15.2, "C": 6.2, "O": 15.1, "N": 13.1, "H": 4.1, "Cl": 31.0}}, "ground_state": {"method": "r²SCAN+rVV10", "program": "our DFT code", "energy_above_hull_meV_per_atom": 209, "magnetic_order_without_4f_moments": "none"}, "run_times": {"this_property": ["Our DFT code, r²SCAN+rVV10 single point with Bader charges (78 atoms, 60 k-points): 66 s on 16 vCPUs (AMD EPYC)."]}}